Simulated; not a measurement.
{"series": "IrO(CH2CHCH2)* → Ir(CH2CHCH2)* + O*, on the clean faces of conductors", "what_changes": "the face", "about": "These values are gathered from the members' own records, and the series may have further members that aren't given here. A pair of members is compared in the methods that have both. The methods disagree on it if two put it in opposite orders, each by more than any stated margin, and it's otherwise too close to tell if one is within that margin. Signs are counted likewise. A percentage is null where the mean size is within the margin. Agreement between methods doesn't show that they're right.", "quantities": [{"quantity": "the reaction's energy, in eV", "methods_and_checks": ["Plane-wave PAW DFT. rev-vdW-DF2 made the structures and vibrations, from starts that learned potentials proposed, and r²SCAN+rVV10, optB88-vdW and RPBE are single points on those structures. optB88-vdW is close kin to rev-vdW-DF2, so their agreement shows little, and RPBE has no dispersion, so it binds large fragments too weakly. A star marks what is adsorbed. Each fragment is alone in its cell on a clean face, where a film that grows is crowded and rough. Energies are electronic, with no zero-point energy unless they say so. Against 9 binding energies of H, O and small molecules on Ru, Rh and Ir, derived from measurements, the mean absolute error was 0.33 eV (29% of the mean size) in rev-vdW-DF2, 0.49 (43%) in r²SCAN+rVV10, 0.33 (29%) in optB88-vdW and 0.29 (25%) in RPBE. In rev-vdW-DF2, all of them were too strong. RPBE's error is mostly that of NH₃ and two alkanes, which it binds too weakly or not at all. In rev-vdW-DF2, 7 differences between them of over 0.2 eV (0.61 on average) were 25% off, and 100% had the right sign. So rev-vdW-DF2 missed our pass mark (0.2 eV and 25%, with differences under 50% off and 85% right in sign). Trends between faces are barely tested. No measured case had a halogen, a precursor or a large ligand, or was on Mo or a compound. In all 26 whole reactions that were checked against tabulated enthalpies (of metal halides, carbonyls and RuO₄), all four methods put the way from the gaseous precursor to the film too far uphill, by a mean 1.6 to 1.9 eV a molecule (47% to 57% of the mean size). Their spread doesn't show this error, and how it's shared among the steps is unknown."], "members": [{"member": "Ir(100)", "rev-vdW-DF2": -0.09, "r²SCAN+rVV10": -0.14, "optB88-vdW": -0.12, "RPBE": -0.07}, {"member": "Ir(111)", "rev-vdW-DF2": -0.18, "r²SCAN+rVV10": -0.25, "optB88-vdW": -0.18, "RPBE": -0.36}, {"member": "Ir(211)", "rev-vdW-DF2": -0.71, "r²SCAN+rVV10": -0.75, "optB88-vdW": -0.74, "RPBE": -0.89}], "agreement": {"margin": 0.05, "all methods but RPBE": {"on_each_member's_sign": {"agree": 3, "disagree": 0}, "on_each_pair's_order": {"agree": 3, "disagree": 0}}, "all methods": {"on_each_member's_sign": {"agree": 3, "disagree": 0}, "on_each_pair's_order": {"agree": 3, "disagree": 0}}, "r²SCAN+rVV10 against rev-vdW-DF2": {"on_each_member's_sign": {"agree": 3, "disagree": 0}, "on_each_pair's_order": {"agree": 3, "disagree": 0}, "mean_difference": -0.0533, "mean_absolute_difference_as_percent_of_the_mean_size": 16.3, "mean_absolute_difference_in_changes_between_members_as_percent_of_their_mean_size": 4.8}, "optB88-vdW against rev-vdW-DF2": {"on_each_member's_sign": {"agree": 3, "disagree": 0}, "on_each_pair's_order": {"agree": 3, "disagree": 0}, "mean_difference": -0.02, "mean_absolute_difference_as_percent_of_the_mean_size": 6.1, "mean_absolute_difference_in_changes_between_members_as_percent_of_their_mean_size": 4.8}, "RPBE against rev-vdW-DF2": {"on_each_member's_sign": {"agree": 3, "disagree": 0}, "on_each_pair's_order": {"agree": 3, "disagree": 0}, "mean_difference": -0.113, "mean_absolute_difference_as_percent_of_the_mean_size": 38.8, "mean_absolute_difference_in_changes_between_members_as_percent_of_their_mean_size": 32.3}}}, {"quantity": "the barrier, as the rise from the reactants to the highest of them, the top and the products, in eV", "methods_and_checks": ["Plane-wave PAW DFT. rev-vdW-DF2 made the structures and vibrations, from starts that learned potentials proposed, and r²SCAN+rVV10, optB88-vdW and RPBE are single points on those structures. optB88-vdW is close kin to rev-vdW-DF2, so their agreement shows little, and RPBE has no dispersion, so it binds large fragments too weakly. A star marks what is adsorbed. Each fragment is alone in its cell on a clean face, where a film that grows is crowded and rough. Energies are electronic, with no zero-point energy unless they say so. Against 15 barriers of small molecules on Ru, Rh, Ir and NiAl, derived from measurements (three are those of functionals that match molecular beams, one of them RPBE), the mean absolute error was 0.41 eV (46% of the mean size) in rev-vdW-DF2, 0.50 (55%) in r²SCAN+rVV10, 0.35 (39%) in optB88-vdW and 0.16 (18%) in RPBE. On average rev-vdW-DF2 put the 7 from the gas 0.56 eV (77%) too low, the 5 splittings on the surface 0.29 eV (31%) too low and the 3 recombinations 0.28 eV (22%) too high. In rev-vdW-DF2, 29 differences between them of over 0.2 eV (0.87 on average) were 58% off, and 86% had the right sign. So rev-vdW-DF2 missed our pass mark (0.2 eV and 25%, with differences under 50% off and 85% right in sign). RPBE met it. Trends between faces are barely tested. No measured case had a halogen, a precursor or a large ligand, or was on Mo or a silicide. In all 26 whole reactions that were checked against tabulated enthalpies (of metal halides, carbonyls and RuO₄), all four methods put the way from the gaseous precursor to the film too far uphill, by a mean 1.6 to 1.9 eV a molecule (47% to 57% of the mean size). Their spread doesn't show this error, and how it's shared among the steps is unknown."], "members": [{"member": "Ir(100)", "rev-vdW-DF2": 0.71, "r²SCAN+rVV10": 0.72, "optB88-vdW": 0.68, "RPBE": 0.61}, {"member": "Ir(111)", "rev-vdW-DF2": 0.45, "r²SCAN+rVV10": 0.4, "optB88-vdW": 0.42, "RPBE": 0.33}, {"member": "Ir(211)", "rev-vdW-DF2": 0.43, "r²SCAN+rVV10": 0.5, "optB88-vdW": 0.35, "RPBE": 0.27}], "agreement": {"margin": 0.05, "all methods but RPBE": {"on_each_member's_sign": {"agree": 3, "disagree": 0}, "on_each_pair's_order": {"agree": 2, "disagree": 1}}, "all methods": {"on_each_member's_sign": {"agree": 3, "disagree": 0}, "on_each_pair's_order": {"agree": 2, "disagree": 1}}, "r²SCAN+rVV10 against rev-vdW-DF2": {"on_each_member's_sign": {"agree": 3, "disagree": 0}, "on_each_pair's_order": {"agree": 2, "disagree": 0, "too_close_to_tell": 1}, "mean_difference": 0.01, "mean_absolute_difference_as_percent_of_the_mean_size": 8.2, "mean_absolute_difference_in_changes_between_members_as_percent_of_their_mean_size": 42.9}, "optB88-vdW against rev-vdW-DF2": {"on_each_member's_sign": {"agree": 3, "disagree": 0}, "on_each_pair's_order": {"agree": 2, "disagree": 0, "too_close_to_tell": 1}, "mean_difference": -0.0467, "mean_absolute_difference_as_percent_of_the_mean_size": 8.8, "mean_absolute_difference_in_changes_between_members_as_percent_of_their_mean_size": 17.9}, "RPBE against rev-vdW-DF2": {"on_each_member's_sign": {"agree": 3, "disagree": 0}, "on_each_pair's_order": {"agree": 2, "disagree": 0, "too_close_to_tell": 1}, "mean_difference": -0.127, "mean_absolute_difference_as_percent_of_the_mean_size": 23.9, "mean_absolute_difference_in_changes_between_members_as_percent_of_their_mean_size": 21.4}}}]}